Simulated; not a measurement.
{"material": "Li on AlSb(110)", "family": "semiconductors under one contact", "design": {"semiconductor": "AlSb", "face": "(110)", "contact": "Li"}, "name": "Li on AlSb(110)", "semiconductor": "AlSb", "semiconductor_face": "(110)", "contact": "Li", "contact_structure": "bcc", "contact_space_group": "Im-3m", "spin": "none, so any magnetic order is left out", "terminating_element": null, "segregated_element": null, "method": "Periodic cells of alternating semiconductor and contact, each with two interfaces and its own orientation of the contact, which takes the strain. The learned potential PET-MAD chose each cell's endings and arrangement. Our DFT code then relaxed all but the semiconductor's middle in r²SCAN (PAW, 480 eV). A barrier joins r²SCAN's Fermi level to the bulk's HSE06 band edges through the electrostatic potential in that middle, with spin–orbit coupling in the valence edge. It and the interface energy are means of the cell's two interfaces. The interface energy is against the bulk semiconductor and the strained contact, whose strain energy is the learned potential's, at the chemical potentials given, which are in the middle of any range that is left free, and against the pure element for any added atoms. That with no reservoir has each cell at the potentials that favour it least, of those that the two crystals allow. A relaxation has settled once its forces are under 0.12 eV/Å and the next step promises under 0.03 eV, or once they are under 0.35 eV/Å and two steps have gained under 0.03 eV.", "check_against_measurements": {"summary": "The calculated electron barriers were compared with 84 published values, for cleanly laid metals and a few silicides on 16 semiconductors, and their difference between two semiconductors under one contact was 0.42 eV off (root mean square), or 0.38 eV without two partly finished cases. Diamond, SiC, GaN and ZnO were then set aside, as their barriers had been 0.6 to 1.2 eV off in separate checks of changing the contact, and on the other eleven it was 0.30 eV off, against 0.58 eV for predicting none, with barriers that were 0.16 eV too low on average, and nearly 0.4 eV on ZnS, ZnTe and CdTe. The difference between two contacts on one III–V crystal was worse than predicting none, and so was that between two nitrides or other such compounds on Si or Ge. On Ge, counting a later comparison, six of the seven contacts that were calculated under 0.35 eV measure 0.49 to 0.60. The ordered alloys, InAs, GaSb, AlSb, AlP, BP, BAs, BeTe, CdSe, the polar faces of CdS, compound contacts on any of these but Si and Ge, hole barriers, interface energies and the effect of changing the face are unchecked.", "properties": {"electron barrier": {"bar": "missed, with an error in a change of 0.42 eV, against a bar of 0.40 and 1.50 for predicting no change, once two partly finished cases are counted", "least_change_taken_as_resolved": "0.45 eV"}}, "failed": {"a barrier's change between two contacts on one III–V crystal": "an error in a change of 0.22 eV, against a bar of 0.40 and 0.17 for predicting no change", "a barrier's change between two nitrides or other such compounds on Si or Ge": "an error in a change of 0.36 eV, against a bar of 0.40 and 0.26 for predicting no change"}}, "notes": ["every interface is clean and at 0 K; the search lets the outer 3 to 4 Å of each crystal mix, which for a reactive metal can take up most or all of the contact, as that may be only 11 Å thick", "the search is short and can miss the lowest arrangement, and the barriers have no image lowering or band bending", "the k-mesh is shifted to leave out the zone's centre, so states at a band's very edge aren't sampled; a negative barrier means that the Fermi level lies in the band, and its size is rough", "VASP supplied the band edges' small steps from the k-mesh to the true extrema, and the spin–orbit shift"], "caution": "Some of these results are doubtful; see the notes after them.", "electron_barrier_eV": 0.22, "hole_barrier_eV": 1.35, "hse06_band_gap_eV": 1.57, "interface_energy_J_per_m2": -2.23, "interface_energy_with_no_reservoir_J_per_m2": -1.95, "values_are": "means over the cells", "cells_without_a_result": 0, "barrier_standard_error_eV": 0.69, "barrier_standard_error_is": "from the difference between a cell's two interfaces", "chemical_potentials_against_the_elements_eV": {"Al": -0.27, "Sb": -0.27, "Li": 0.0}, "cells": [{"contact_face": "(110)", "contact_strains_percent": [2.6, 2.6], "area_angstrom2": 54.0, "formula": "Al18Li35Sb25", "electron_barrier_eV": 0.22, "hole_barrier_eV": 1.35, "interface_energy_J_per_m2": -2.23, "rough_electron_barriers_at_the_semiconductors_upper_and_lower_faces_from_the_field_in_its_middle_eV": [-0.48, 0.91], "depth_of_the_deepest_atom_whose_bonding_differs_from_the_bulks_angstrom": 6.6, "k_mesh": [4, 4, 1], "largest_force_eV_per_angstrom": 0.082, "relaxation_settled": true, "thickest_mixed_layer_angstrom": 5.2, "contact_atoms": 35, "contact_atoms_over_3.6_angstrom_from_the_semiconductors": 1, "structure_from_the_learned_potential": {"lattice_angstrom": [[0.0, 6.18, 0.0], [-8.74, 0.0, 0.0], [1.873, -1.986, 34.471]], "species": ["Sb", "Li", "Sb", "Li", "Li", "Li", "Li", "Li", "Sb", "Li", "Li", "Li", "Sb", "Li", "Sb", "Li", "Al", "Li", "Sb", "Al", "Sb", "Al", "Al", "Al", "Sb", "Sb", "Al", "Al", "Sb", "Sb", "Al", "Al", "Sb", "Sb", "Al", "Al", "Sb", "Sb", "Al", "Al", "Sb", "Sb", "Al", "Al", "Sb", "Sb", "Sb", "Al", "Al", "Sb", "Li", "Li", "Al", "Sb", "Sb", "Li", "Li", "Li", "Li", "Li", "Sb", "Li", "Li", "Sb", "Li", "Li", "Li", "Li", "Li", "Li", "Li", "Li", "Li", "Li", "Li", "Li", "Li", "Li"], "cartesian_positions_angstrom": [[-0.596, 4.811, -15.135], [-2.853, 0.272, -14.595], [-5.989, 1.576, -14.203], [-9.055, 2.062, -14.602], [-3.255, 3.091, -14.456], [-8.246, 6.274, -12.766], [-7.784, 2.952, -12.309], [-1.71, 4.593, -12.352], [-1.955, 1.722, -12.332], [-4.484, 0.168, -12.305], [-4.675, 2.834, -11.935], [-6.504, 0.395, -10.182], [-4.481, 4.833, -10.011], [-2.346, 0.212, -10.058], [-8.694, 4.853, -10.09], [-2.341, 3.287, -9.857], [-6.54, 3.185, -9.828], [-0.173, 1.849, -9.92], [-2.162, 1.604, -7.698], [-4.35, 0.013, -7.654], [-6.575, 1.58, -7.608], [-0.03, 6.151, -7.64], [-2.185, 3.09, -5.463], [-6.555, 3.09, -5.463], [-4.37, 4.635, -5.463], [0.0, 4.635, -5.463], [0.0, 0.0, -3.278], [-4.37, 0.0, -3.278], [-2.185, 1.545, -3.278], [-6.555, 1.545, -3.278], [-6.555, 3.09, -1.092], [-2.185, 3.09, -1.092], [0.0, 4.635, -1.092], [-4.37, 4.635, -1.092], [-4.37, 0.0, 1.092], [0.0, 0.0, 1.092], [-6.555, 1.545, 1.092], [-2.185, 1.545, 1.092], [-2.185, 3.09, 3.278], [-6.555, 3.09, 3.278], [-4.37, 4.635, 3.278], [0.0, 4.635, 3.278], [0.0, 0.0, 5.463], [-4.37, 0.0, 5.463], [-2.185, 1.545, 5.463], [-6.555, 1.545, 5.463], [-4.371, 4.643, 7.735], [-2.172, 3.056, 7.686], [-6.57, 3.058, 7.684], [-8.741, 4.603, 7.759], [-2.113, 0.101, 7.816], [-6.633, 0.101, 7.816], [-4.371, 0.134, 9.988], [-2.178, 1.708, 10.011], [-6.558, 1.715, 10.006], [-8.73, -0.006, 10.098], [-6.634, 4.37, 10.887], [-2.091, 4.389, 10.856], [-4.362, 2.465, 11.638], [-0.003, 2.374, 11.622], [-4.372, 5.17, 12.456], [-6.679, 0.526, 12.63], [-2.052, 0.519, 12.662], [-8.727, 4.853, 12.828], [-6.366, 3.535, 13.662], [-2.348, 3.616, 13.622], [-4.401, 4.478, 15.392], [-4.328, 1.113, 14.595], [-7.252, -0.284, 15.204], [-1.376, -0.272, 15.283], [-6.106, 2.094, 16.779], [0.009, 2.555, 14.698], [-5.711, -1.378, 18.084], [-4.598, 2.431, 19.641], [-8.706, 1.158, 17.48], [-2.98, -0.395, 17.732], [-8.589, 4.245, 17.274], [-2.536, 2.549, 16.598]]}, "structure_relaxed_in_r2scan": {"lattice_angstrom": [[0.0, 6.18, 0.0], [-8.74, 0.0, 0.0], [1.882, -1.945, 34.398]], "species": ["Sb", "Li", "Sb", "Li", "Li", "Li", "Li", "Li", "Sb", "Li", "Li", "Li", "Sb", "Li", "Sb", "Li", "Al", "Li", "Sb", "Al", "Sb", "Al", "Al", "Al", "Sb", "Sb", "Al", "Al", "Sb", "Sb", "Al", "Al", "Sb", "Sb", "Al", "Al", "Sb", "Sb", "Al", "Al", "Sb", "Sb", "Al", "Al", "Sb", "Sb", "Sb", "Al", "Al", "Sb", "Li", "Li", "Al", "Sb", "Sb", "Li", "Li", "Li", "Li", "Li", "Sb", "Li", "Li", "Sb", "Li", "Li", "Li", "Li", "Li", "Li", "Li", "Li", "Li", "Li", "Li", "Li", "Li", "Li"], "cartesian_positions_angstrom": [[-0.48, 4.812, -15.051], [-2.773, 0.27, -14.682], [-6.02, 1.578, -14.126], [-9.05, 2.053, -14.648], [-3.33, 3.032, -14.48], [-8.223, 6.288, -12.806], [-7.79, 2.954, -12.356], [-1.669, 4.57, -12.418], [-1.961, 1.707, -12.35], [-4.427, 0.146, -12.342], [-4.686, 2.806, -11.93], [-6.519, 0.408, -10.258], [-4.507, 4.836, -9.98], [-2.354, 0.2, -10.095], [-8.706, 4.861, -10.046], [-2.356, 3.283, -9.886], [-6.565, 3.17, -9.844], [-0.185, 1.84, -9.997], [-2.168, 1.613, -7.682], [-4.359, 0.028, -7.665], [-6.578, 1.583, -7.595], [-0.033, 6.158, -7.66], [-2.185, 3.09, -5.463], [-6.555, 3.09, -5.463], [-4.37, 4.635, -5.463], [0.0, 4.635, -5.463], [0.0, 0.0, -3.278], [-4.37, 0.0, -3.278], [-2.185, 1.545, -3.278], [-6.555, 1.545, -3.278], [-6.555, 3.09, -1.092], [-2.185, 3.09, -1.092], [0.0, 4.635, -1.092], [-4.37, 4.635, -1.092], [-4.37, 0.0, 1.092], [0.0, 0.0, 1.092], [-6.555, 1.545, 1.092], [-2.185, 1.545, 1.092], [-2.185, 3.09, 3.278], [-6.555, 3.09, 3.278], [-4.37, 4.635, 3.278], [0.0, 4.635, 3.278], [0.0, 0.0, 5.463], [-4.37, 0.0, 5.463], [-2.185, 1.545, 5.463], [-6.555, 1.545, 5.463], [-4.367, 4.675, 7.728], [-2.167, 3.055, 7.721], [-6.567, 3.061, 7.722], [-8.737, 4.635, 7.722], [-2.12, 0.128, 7.897], [-6.618, 0.132, 7.904], [-4.387, 0.174, 10.066], [-2.184, 1.744, 10.042], [-6.573, 1.765, 10.042], [-8.737, 0.006, 10.133], [-6.614, 4.378, 10.97], [-2.122, 4.391, 10.952], [-4.36, 2.456, 11.792], [-0.009, 2.39, 11.697], [-4.375, 5.183, 12.48], [-6.656, 0.546, 12.697], [-2.075, 0.53, 12.738], [-8.731, 4.892, 12.772], [-6.393, 3.562, 13.71], [-2.351, 3.638, 13.684], [-4.421, 4.46, 15.407], [-4.313, 1.077, 14.62], [-7.281, -0.249, 15.23], [-1.374, -0.27, 15.338], [-6.1, 2.094, 16.755], [-0.024, 2.598, 14.707], [-5.658, -1.421, 18.039], [-4.55, 2.351, 19.467], [-8.718, 1.233, 17.488], [-2.984, -0.404, 17.71], [-8.525, 4.204, 17.228], [-2.532, 2.557, 16.584]]}}], "notes_on_the_results": {"notes": ["in cell 1 the two interfaces together are rich in the semiconductor's anions, as the search could choose among a face's endings and add atoms; a real contact with fewer to draw on could have another barrier", "at electron barriers under 0.07 eV the Fermi level is inside r²SCAN's own conduction band, whose electrons may hold the barrier up", "in its cell the two crystals have mixed, so the interface isn't abrupt: the barrier there is that of the mixed layer found, and not of the contact's own crystal and face, and the interface energy includes the heat of that reaction, as far as this thin cell and short search let it go", "the search could add or remove atoms at the chemical potentials given, as if from a reservoir, and the interface energy includes what that gained; had the two crystals been their only source, with pure elements left over, the same cells would give −1.95 J/m², or less if those elements reacted in turn", "in cell 1 the thin contact has sheared, changed its structure or lost its order, as most atoms in its middle have left its crystal's sites, and the interface energy includes what that gained"]}, "run_times": ["structure search with the learned potential PET-MAD (78 atoms): 681 s on 16 vCPUs (AMD EPYC).", "r²SCAN relaxation in our DFT code (78 atoms): 63 s on 16 vCPUs (Intel Xeon).", "r²SCAN single point in our DFT code (78 atoms): 105 s on 16 vCPUs (AMD EPYC)."]}